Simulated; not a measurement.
{"formula": "Rb3Na3MgI8", "space_group": "R-3m", "property": "Bader charges", "method": {"name": "r²SCAN+rVV10, with Bader's analysis of the density", "program": "our DFT code", "known_error": "In our tests on over 100 crystals, our DFT code's and VASP's mean charges of an element differed by 0.01 e in the median, and by about 0.3 e at most, in perchlorates, where our DFT code's match a calculation with all the electrons."}, "notes": ["A Bader charge is not an oxidation state: in a salt it's usually smaller, and in an alloy it also counts how the atoms share the space.", "Our own script averages the atoms' charges, and gives any maximum of the density on a bond between two like atoms of a non-metal or metalloid to those atoms.", "The values leave out spin–orbit coupling.", "The remaining notes are on the crystal's structure and ground state.", "The gap of a halide in r²SCAN+rVV10 is typically 25 to 35% too narrow, by our tests.", "With spin–orbit coupling a gap in r²SCAN+rVV10 is usually too narrow, so it needn't be nearer the real one than the gap without."], "structure": {"cell": {"a": 9.238, "c": 25.041}, "sites": [["Rb", "9d", 0.5, 0, 0.5], ["Na", "9e", 0.5, 0, 0], ["Mg", "3a", 0, 0, 0], ["I", "6c", 0, 0, 0.2624], ["I", "18h", 0.1548, 0.8452, 0.0665]], "relaxed_in": "r²SCAN+rVV10", "starting_structure": "a calculated one from the Alexandria database"}, "values": {"mean_charges_e": {"Rb": 0.82, "Na": 0.87, "Mg": 1.68, "I": -0.84}, "mean_basin_volumes_Å3": {"Rb": 29.7, "Na": 10.4, "Mg": 6.9, "I": 56.3}}, "ground_state": {"method": "r²SCAN+rVV10", "program": "our DFT code", "energy_above_hull_meV_per_atom": 35, "magnetic_order": "none"}, "notes_on_the_results": {"notes": ["The basins leave out 6% of the cell, where the density is under 0.001 electrons per bohr³."]}, "run_times": {"this_property": ["Our DFT code, r²SCAN+rVV10 single point with Bader charges (15 atoms, 4×4×4 k-mesh): 63 s on 4 vCPUs (Intel Xeon)."]}}